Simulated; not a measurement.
{"formula": "LiZn2GaSe4", "space_group": "I-42m", "property": "relaxed structure and formation energy", "method": {"name": "r²SCAN", "program": "dft", "known_error": "On compounds other than oxides and halides in our tests, it missed measured formation enthalpies by 0.06 eV per atom and volumes by 1.6% on average. Its competing phases and elements may have used any of our builds. Put on one zero, their energies agreed within 0.13 meV per atom in nine of ten, but about one magnetic run in fifty ended in another state."}, "notes": ["A learned potential took the relaxation's first steps, and DFT finished it. No distortion of lower symmetry was looked for, except any that an order of spins or orbitals brings, so the crystal may be unstable against one.", "The hull is built from a list of measured and predicted phases of these elements, in the same method. Most of those were relaxed by a learned potential and then loosely by DFT, which in a few left the potential's cell as it was.", "The formation energy is relative to bcc Li, hcp Zn, α-Ga and trigonal Se.", "Our list of phases has no other structure of this formula, so none was compared.", "The gap in r²SCAN is typically 20 to 30% too narrow, by our tests."], "values": {"formation_energy_eV_per_atom": -0.951, "energy_above_hull_meV_per_atom": 2, "cohesive_energy_eV_per_atom": 3.14, "band_gap_eV": 2.23, "gap_is_direct": true, "least_direct_gap_eV": 2.23, "density_g_per_cm3": 4.74, "volume_Å3_per_atom": 22.91, "magnetic_order": "none", "dimensions_of_bonding": 3, "is_polar": false, "nearest_neighbours_Å": {"Ga–Se": 2.41, "Zn–Se": 2.46, "Li–Se": 2.51}, "neighbours": {"Li": "4 Se at 2.51 Å [LiSe₄ tetrahedron]", "Zn": "4 Se at 2.46 Å [ZnSe₄ tetrahedron]", "Ga": "4 Se at 2.41 Å [GaSe₄ tetrahedron]", "Se": "1 Ga at 2.41 Å, 2 Zn at 2.46 Å and 1 Li at 2.51 Å"}, "shortest_distances_of_other_pairs_Å": {"Li–Zn": 4.0, "Zn–Ga": 4.0}, "lowest_mixture_of_other_formulas": [{"formula": "ZnSe", "space_group": "F-43m", "share_of_atoms": 0.5, "formation_energy_eV_per_atom": -0.851, "structure_is_from": "the Materials Project"}, {"formula": "LiGaSe2", "space_group": "Pna2_1", "share_of_atoms": 0.5, "formation_energy_eV_per_atom": -1.056, "structure_is_from": "the Materials Project"}], "energy_above_that_mixture_meV_per_atom": 2}, "structure": {"cell": {"a": 5.735, "c": 11.144}, "sites": [["Li", "2a", 0, 0, 0], ["Zn", "4d", 0, 0.5, 0.25], ["Ga", "2b", 0, 0, 0.5], ["Se", "8i", 0.243, 0.243, 0.3749]], "relaxed_in": "r²SCAN", "before_relaxation": {"source": "a calculated one, made by putting other elements into a structure from the Materials Project or the Crystallography Open Database and relaxing it with the learned potential PET-OMat", "space_group": "I-42m", "cell": {"a": 5.798, "c": 11.286}, "sites": [["Li", "2a", 0, 0, 0], ["Zn", "4d", 0, 0.5, 0.25], ["Ga", "2b", 0, 0, 0.5], ["Se", "8i", 0.244, 0.244, 0.3754]]}}, "notes_on_the_results": {"notes": ["Through its 4 Se, Li shares corners with 8 Zn and 4 Ga. Through its 4 Se, Zn shares corners with 4 Li, 4 Zn (Zn–Se–Zn 111°) and 4 Ga. Through its 4 Se, Ga shares corners with 4 Li and 8 Zn.", "No moments survive from a start with parallel spins.", "The band gap is direct, at Γ."]}, "run_times": {"relaxation_and_ground_state": ["The learned potential PET-MAD, first guess at the structure, which DFT may not use (8 atoms): 13 s on 4 vCPUs (AMD EPYC).", "r²SCAN single point, 2 runs (8 atoms): 10 s (75 k-points, spin-polarised) and 12 s (200 k-points) on 4 vCPUs (Intel Xeon).", "r²SCAN relaxation (8 atoms, 75 k-points, 4 steps): 18 s on 4 vCPUs (Intel Xeon Platinum 8488C).", "r²SCAN single point with band energies, 2 runs (8 atoms, 75 k-points): 4 s (bands at 3 k-points) and 7 s (bands at 38 k-points) on 4 vCPUs.", "Together these used 4.3 vCPU-minutes."]}}